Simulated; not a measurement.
{"material": "Hf0.5Zr0.5O2 with Al on 3.12% of the cation sites and Ta on 3.12% of the cation sites, stress-free", "series": ["Hf0.5Zr0.5O2 with 1 Al on cation sites and 1 X on cation sites, in a cell of 32 formula units, stress-free: the element X changes", "Fluorite oxides with 1 Al on cation sites and 1 Ta on cation sites, in a cell of 32 formula units, stress-free: the host changes", "Hf0.5Zr0.5O2 with 1 X on cation sites and 1 Ta on cation sites, in a cell of 32 formula units, stress-free: the element X changes", "Hf0.5Zr0.5O2 with n Al on cation sites and n Ta on cation sites, in a cell of 32 formula units, stress-free: the number n changes"], "method": "Plane-wave PAW DFT in our DFT code, with static nuclei, in a neutral periodic cell of 32 formula units, Hf15Zr15AlTaO64. Structures were searched with the learned potential PET-MAD, which also proposed the steps, and relaxed on r²SCAN+rVV10's forces at the k-point (¼, ¼, ¼). Values in r²SCAN, PBEsol and LDA are each relaxed again in that functional, on its own lattice, and HSE06's are single points on the r²SCAN+rVV10 structures. Energies, gaps and charges are taken on four k-points that include Γ, after a search for lower electronic states, which also tries spin in the main method, and in the others if the gap is narrow. A gap is between the last filled and the first empty level there, a defect's included. The smooth cutoff is centred at 570 eV, or 510 eV in HSE06. The cell's edges are free and its angles held. The polar phase's long axis is a, its polar and spacer layers alternate along b, and its polar axis is c. Space groups are those of the pure oxides. The starting state was tested for a plateau by relaxing its atoms further, towards 0.001 eV/Å, and then its cell if they moved, and any fall of over 0.5 meV per formula unit was kept. The reversed states and any minimum on a route weren't tested so. The cations are in one fixed quasi-random arrangement. Coordinations are Hoppe's effective ones, with their weighted bond lengths. The dopants' and vacancies' sites aren't searched again in the reversed state, so it can differ in energy. Uniform reversal is a climbing elastic band on which the rows of anions along c are held in step, as is the ions' net shift along a and b. The atoms are otherwise free. A barrier is its top over the starting state. That top wasn't tested for a second unstable direction, so a lower way may lie beside it. The polarisation is half the charge that a reversal moves along c, by Berry phases. Those phases, and the images' and the reversed state's energies, are at (¼, ¼, ¼). The steepest slope is the field along c at which the band's own path would run downhill throughout. Nothing is relaxed in a field, so it only estimates the intrinsic coercive field. Real films switch by nuclei and moving walls, at lower fields. The free path holds no atoms, and its barrier depends on the cell's size. It was searched with PET-MAD, on which its way between the saddles rests. The other methods have only the saddle that is highest in the main one.", "known_errors": ["The checks against measurements give mean differences, for r²SCAN+rVV10 unless another method is named. Our marks were set beforehand. A value's is in brackets, and changes between compositions or stresses have to be within 50% of their size, with 80% going the right way.", "The polarisation by the tetragonal route, against spontaneous ones inferred from Y-doped HfO2 films: 12% off on 3 values (mark 20%). This met our marks.", "That polarisation, against √3 times the remanent one of (111) HfO2 films with Ce, Y or Zr: 2.1 times as large on 5 values (mark 20%); the changes are 46% off; 2 of 2 go the right way. This missed our marks. A remanent value counts only the part of a film that is polar and switches.", "The steepest slope of a uniform reversal's energy against its polarisation, on the route where it's least, against the coercive fields along c of (111) HfO2 films with Ce, Y or Zr: 7.7 times as large on 5 values (mark 50%). This missed our marks. Films switch by nuclei and moving walls.", "Barriers have no measured values. Other dopants weren't checked, nor the effects of vacancies or strain.", "VASP's r²SCAN+rVV10 differs by 4% on 22 barriers (of 74 meV per formula unit on average).", "In undoped crystals, on 24 barriers (of 106 meV per formula unit on average), the differences from the RPA are 5% for r²SCAN+rVV10, 7% for r²SCAN, 5% for PBEsol, 9% for LDA and 12% for HSE06.", "The free path is searched twice, the second time harder, and the lower sound one is kept. ", "Our DFT code warns that the Berry phases' mesh is coarse, but 2×2×4 k-points changed 15 polarisations by 0.3% at most.", "Another quasi-random arrangement of the dopants changed 48 uniform barriers by 11% on average, and 37 meV per formula unit at most."], "starting_state": {"r²SCAN+rVV10": {"a_b_c_A": [5.248, 5.022, 5.051], "volume_per_cation_site_A3": 33.28, "by_element": {"Al": {"coordination": 5.6, "bond_A": 1.969, "bader_charge_e": 2.6}, "Hf": {"coordination": 6.7, "bond_A": 2.128, "bader_charge_e": 2.73}, "Zr": {"coordination": 6.7, "bond_A": 2.142, "bader_charge_e": 2.69}, "Ta": {"coordination": 6.5, "bond_A": 2.042, "bader_charge_e": 3.04}, "O": {"coordination": 3.4, "bond_A": 2.125, "bader_charge_e": -1.36}}, "mean_anion_shifts_from_fluorite_A": {"tetragonal_along_a": 0.364, "polar_along_c": 0.273, "antipolar_along_c": 0.282}}, "gap_eV": {"r²SCAN+rVV10": 4.12, "HSE06": 5.26}}, "uniform_reversal": {"by the tetragonal structure": {"motion": "The threefold oxygens go back through their fluorite sites, and the same layers end polar.", "barrier_meV_per_formula_unit": {"r²SCAN+rVV10": 47.3, "r²SCAN": 45.6, "PBEsol": 46.9, "LDA": 44.5, "HSE06": 42.8}, "polarisation_uC_per_cm2": {"r²SCAN+rVV10": 51.4, "r²SCAN": 49.2, "PBEsol": 52.2, "LDA": 54.8}, "steepest_slope_as_a_field_there_and_back_MV_per_cm": {"r²SCAN+rVV10": [12.4, 12.3], "r²SCAN": [11.3, 11.5], "PBEsol": [13.1, 11.9], "LDA": [12.5, 12.4]}, "reversed_state's_energy_meV_per_formula_unit": {"r²SCAN+rVV10": 0.6, "r²SCAN": 0.5, "PBEsol": 0.3, "LDA": 0.6}, "r²SCAN+rVV10": {"tetragonal_minimum": "yes", "anions'_mean_travel_against_the_cations_A": 0.545, "effective_charge_of_an_anion_over_that_travel_e": -1.96, "images": {"charge_switched_uC_per_cm2": [0.0, 7.2, 14.4, 22.2, 30.3, 41.8, 54.2, 64.8, 73.8, 81.8, 89.3, 96.1, 102.8], "energy_meV_per_formula_unit": [0.0, 8.2, 26.0, 41.7, 47.3, 41.1, 35.0, 40.7, 45.3, 40.0, 25.2, 8.4, 0.6], "largest_force_left_eV_per_A": 0.03}}, "top": {"r²SCAN+rVV10": {"a_b_c_A": [5.233, 5.056, 5.06], "volume_per_cation_site_A3": 33.47, "by_element": {"Al": {"coordination": 4.0, "bond_A": 1.842, "bader_charge_e": 2.59}, "Hf": {"coordination": 6.2, "bond_A": 2.116, "bader_charge_e": 2.73}, "Zr": {"coordination": 6.3, "bond_A": 2.132, "bader_charge_e": 2.69}, "Ta": {"coordination": 5.3, "bond_A": 1.983, "bader_charge_e": 3.03}, "O": {"coordination": 3.0, "bond_A": 2.107, "bader_charge_e": -1.36}}, "mean_anion_shifts_from_fluorite_A": {"tetragonal_along_a": 0.323, "polar_along_c": 0.105, "antipolar_along_c": 0.085}}, "gap_eV": {"r²SCAN+rVV10": 4.42, "HSE06": 5.56}}}, "with the layers changing roles": {"motion": "The spacer layers turn polar as the polar ones turn into spacers. Halfway is the Pbcn structure, or the tetragonal one where the antipolar shift vanishes.", "barrier_meV_per_formula_unit": {"r²SCAN+rVV10": 71.0, "r²SCAN": 44.8, "PBEsol": 72.4, "LDA": 117.2, "HSE06": 32.8}, "HSE06_along_the_band": {"about": "The r²SCAN+rVV10 top is image 4, where the start is 0. HSE06 was run on each inner image whose r²SCAN+rVV10 energy over the start is positive and exceeds 80% of HSE06's at that top, and its highest counts as its top. Its own path wasn't relaxed.", "energy_by_image_meV_per_formula_unit": {"2": 23.3, "3": 32.8, "4": 27.1, "5": 10.1, "6": -1.7, "7": 9.5, "8": 25.5, "9": 30.9, "10": 20.7}}, "another_way": "In r²SCAN+rVV10 this band keeps an antipolar shift halfway, as the Pbcn structure does. A second band to the same state, begun by the tetragonal structure, has a barrier of 51.7 meV per formula unit. So this route's other values aren't for the lowest way to that state.", "polarisation_uC_per_cm2": {"r²SCAN+rVV10": 51.2, "r²SCAN": 48.9, "PBEsol": 52.0, "LDA": 54.6}, "steepest_slope_as_a_field_there_and_back_MV_per_cm": {"r²SCAN+rVV10": [12.9, 13.3], "r²SCAN": [9.8, 10.2], "PBEsol": [12.8, 13.2], "LDA": [17.5, 18.3]}, "reversed_state's_energy_meV_per_formula_unit": {"r²SCAN+rVV10": -1.6, "r²SCAN": -1.7, "PBEsol": -1.5, "LDA": -1.5}, "antipolar_shift_near_halfway_A": {"r²SCAN+rVV10": 0.38, "r²SCAN": 0.39, "PBEsol": 0.38, "LDA": 0.37}, "r²SCAN+rVV10": {"anions'_mean_travel_against_the_cations_A": 0.542, "effective_charge_of_an_anion_over_that_travel_e": -1.96, "images": {"charge_switched_uC_per_cm2": [0.0, 10.2, 21.4, 31.6, 40.2, 47.1, 51.4, 55.9, 62.6, 71.1, 81.1, 92.1, 102.3], "energy_meV_per_formula_unit": [0.0, 12.8, 41.7, 64.1, 71.2, 66.4, 62.6, 66.2, 70.8, 63.5, 40.2, 11.3, -1.6], "largest_force_left_eV_per_A": 0.05}}, "top": {"r²SCAN+rVV10": {"a_b_c_A": [5.531, 4.991, 5.126], "volume_per_cation_site_A3": 35.38, "by_element": {"Al": {"coordination": 5.8, "bond_A": 1.952, "bader_charge_e": 2.6}, "Hf": {"coordination": 5.8, "bond_A": 2.08, "bader_charge_e": 2.73}, "Zr": {"coordination": 5.8, "bond_A": 2.1, "bader_charge_e": 2.7}, "Ta": {"coordination": 5.7, "bond_A": 1.984, "bader_charge_e": 3.06}, "O": {"coordination": 2.9, "bond_A": 2.08, "bader_charge_e": -1.36}}, "mean_anion_shifts_from_fluorite_A": {"tetragonal_along_a": 0.497, "polar_along_c": 0.068, "antipolar_along_c": 0.32}}, "gap_eV": {"r²SCAN+rVV10": 4.61, "HSE06": 5.75}}}, "across the cation planes": {"motion": "The threefold oxygens go on through a plane of cations, by the Pbcm structure. That moves charge the opposite way to the other two routes.", "barrier_meV_per_formula_unit": {"r²SCAN+rVV10": 145.6, "r²SCAN": 159.7, "PBEsol": 148.4, "LDA": 143.5, "HSE06": 178.6}, "polarisation_uC_per_cm2": {"r²SCAN+rVV10": 70.5, "r²SCAN": 72.1, "PBEsol": 70.0, "LDA": 69.4}, "steepest_slope_as_a_field_there_and_back_MV_per_cm": {"r²SCAN+rVV10": [14.0, 14.1], "r²SCAN": [15.0, 15.0], "PBEsol": [14.7, 14.5], "LDA": [14.7, 14.7]}, "reversed_state's_energy_meV_per_formula_unit": {"r²SCAN+rVV10": -1.0, "r²SCAN": -1.3, "PBEsol": -1.1, "LDA": -1.0}, "r²SCAN+rVV10": {"anions'_mean_travel_against_the_cations_A": 0.721, "effective_charge_of_an_anion_over_that_travel_e": -2.03, "images": {"charge_switched_uC_per_cm2": [0.0, 8.3, 35.3, 52.3, 70.0, 88.3, 105.5, 120.7, 132.6, 141.0], "energy_meV_per_formula_unit": [0.0, 8.7, 41.6, 85.0, 127.8, 145.6, 127.0, 84.1, 41.1, 7.9, -1.0], "largest_force_left_eV_per_A": 0.04}}, "top": {"r²SCAN+rVV10": {"a_b_c_A": [5.26, 4.972, 4.955], "volume_per_cation_site_A3": 32.4, "by_element": {"Al": {"coordination": 5.6, "bond_A": 1.971, "bader_charge_e": 2.6}, "Hf": {"coordination": 6.2, "bond_A": 2.115, "bader_charge_e": 2.72}, "Zr": {"coordination": 6.1, "bond_A": 2.124, "bader_charge_e": 2.68}, "Ta": {"coordination": 5.8, "bond_A": 2.006, "bader_charge_e": 3.02}, "O": {"coordination": 3.0, "bond_A": 2.096, "bader_charge_e": -1.35}}, "mean_anion_shifts_from_fluorite_A": {"tetragonal_along_a": 0.366, "polar_along_c": 0.618, "antipolar_along_c": 0.618}}, "gap_eV": {"r²SCAN+rVV10": 4.17, "HSE06": 5.28}}}}, "easiest_uniform_route": {"r²SCAN+rVV10": "by the tetragonal structure", "r²SCAN": "with the layers changing roles or by the tetragonal structure (within 2 meV)", "PBEsol": "by the tetragonal structure", "HSE06": "with the layers changing roles", "note": "r²SCAN+rVV10 counts the second band with the layers changing roles. The other methods have only the first bands."}, "lowest_free_path_found": {"search": "PET-MAD relaxed 14 paths, towards 3 reversed states. The one that was kept, by its r²SCAN+rVV10 top, began as the route by the tetragonal structure, taken as a moving front. It has 3 high summits in PET-MAD, of which r²SCAN+rVV10 refined 1. No path began from the second, lower band with the layers changing roles, which might have led to a lower one.", "barrier_meV_per_formula_unit": {"r²SCAN+rVV10": 40.6, "r²SCAN": 39.6, "PBEsol": 40.1, "LDA": 35.7}, "r²SCAN+rVV10": {"barrier_eV_per_cell": 1.3, "barrier_over_the_lowest_uniform_one": 0.86, "rows_of_oxygen_at_the_top": {"under a fifth of the way": 0, "on their way": 8, "over four fifths of the way": 0}}, "top": {"r²SCAN+rVV10": {"a_b_c_A": [5.215, 5.055, 5.058], "volume_per_cation_site_A3": 33.34, "by_element": {"Al": {"coordination": 4.0, "bond_A": 1.833, "bader_charge_e": 2.59}, "Hf": {"coordination": 6.3, "bond_A": 2.121, "bader_charge_e": 2.73}, "Zr": {"coordination": 6.4, "bond_A": 2.138, "bader_charge_e": 2.7}, "Ta": {"coordination": 5.7, "bond_A": 2.008, "bader_charge_e": 3.03}, "O": {"coordination": 3.1, "bond_A": 2.112, "bader_charge_e": -1.36}}, "mean_anion_shifts_from_fluorite_A": {"tetragonal_along_a": 0.31, "polar_along_c": -0.088, "antipolar_along_c": -0.06}}, "gap_eV": {"r²SCAN+rVV10": 4.46, "HSE06": 5.61}}}, "changes": {"from": "Hf0.5Zr0.5O2, stress-free", "the barrier to uniform reversal by the tetragonal structure, in meV per formula unit": {"r²SCAN+rVV10": -14.9, "r²SCAN": -15.5, "PBEsol": -12.3, "LDA": -12.4, "HSE06": -16.6, "methods_agree_on_the_sign": "yes"}, "the barrier to uniform reversal with the layers changing roles, in meV per formula unit": {"r²SCAN+rVV10": -27.3, "r²SCAN": -25.3, "PBEsol": -24.9, "LDA": -27.5, "HSE06": -21.5, "methods_agree_on_the_sign": "yes"}, "the barrier to uniform reversal across the cation planes, in meV per formula unit": {"r²SCAN+rVV10": -2.6, "r²SCAN": -2.1, "PBEsol": -4.0, "LDA": -4.8, "HSE06": -2.9, "methods_agree_on_the_sign": "yes"}, "the barrier on the lowest free path found, in meV per formula unit": {"methods_agree_on_the_sign": "yes", "note": "The two paths lead to different reversed states, by different routes, which the methods can rank differently."}, "the polarisation that reverses by the tetragonal structure, in μC/cm²": {"r²SCAN+rVV10": -2.4, "r²SCAN": -2.8, "PBEsol": -2.3, "LDA": -1.9, "methods_agree_on_the_sign": "yes"}, "the polarisation that reverses across the cation planes, in μC/cm²": {"r²SCAN+rVV10": 3.2, "r²SCAN": 3.6, "PBEsol": 3.0, "LDA": 2.7, "methods_agree_on_the_sign": "yes"}}, "r²SCAN+rVV10_structure_at_the_top_by_the_tetragonal_structure": {"cell_A": [[10.466, 0.0, 0.0], [0.0, 10.113, 0.0], [0.0, 0.0, 10.119]], "fractional_positions": {"Al": "0.0013 0.0018 0.0164", "Hf": "0.0069 0.0037 0.5123; 0.9946 0.2423 0.7714; 0.0036 0.5058 0.5167; 0.9978 0.7592 0.2595; 0.2563 0.2429 0.5113; 0.2545 0.7436 0.5060; 0.5004 0.2463 0.2631; 0.4934 0.2489 0.7569; 0.5080 0.5044 0.0038; 0.5080 0.4946 0.5087; 0.4937 0.7444 0.2565; 0.7431 0.0077 0.7605; 0.7520 0.2481 0.0083; 0.7624 0.2479 0.5121; 0.7541 0.7562 0.0130", "Zr": "0.9879 0.2402 0.2571; 0.0004 0.5044 0.0147; 0.9989 0.7591 0.7764; 0.2412 0.0058 0.2575; 0.2426 0.9960 0.7624; 0.2544 0.2420 0.0097; 0.2387 0.4939 0.7598; 0.2625 0.7444 0.0052; 0.5037 0.0032 0.0105; 0.5039 0.9986 0.5098; 0.4921 0.7432 0.7519; 0.7431 0.0009 0.2601; 0.7445 0.5059 0.2621; 0.7501 0.5065 0.7633; 0.7582 0.7505 0.5170", "Ta": "0.2335 0.5008 0.2605", "O": "0.1509 0.1533 0.1548; 0.1036 0.1367 0.3975; 0.1486 0.1356 0.6486; 0.0915 0.1126 0.9045; 0.0803 0.4029 0.1722; 0.1705 0.3972 0.4085; 0.0873 0.3842 0.6566; 0.1510 0.3725 0.9028; 0.1546 0.6377 0.1459; 0.0973 0.6317 0.3872; 0.1512 0.6290 0.6364; 0.1048 0.6213 0.8914; 0.0828 0.9023 0.1437; 0.1573 0.8832 0.3955; 0.0915 0.8858 0.6482; 0.1601 0.8634 0.8864; 0.3978 0.1280 0.1383; 0.3529 0.1133 0.3907; 0.3970 0.1203 0.6377; 0.3491 0.1150 0.8892; 0.3266 0.3808 0.1511; 0.4111 0.3597 0.3995; 0.3431 0.3667 0.6455; 0.4056 0.3651 0.8986; 0.4021 0.6259 0.1243; 0.3422 0.6153 0.3693; 0.3989 0.6223 0.6187; 0.3553 0.6168 0.8751; 0.3398 0.8698 0.1503; 0.4108 0.8544 0.4052; 0.3405 0.8641 0.6484; 0.4113 0.8629 0.9008; 0.6480 0.1328 0.1385; 0.6034 0.1290 0.3876; 0.6474 0.1352 0.6378; 0.5965 0.1390 0.8899; 0.5826 0.3886 0.1528; 0.6615 0.3815 0.4033; 0.5912 0.3887 0.6557; 0.6592 0.3931 0.9067; 0.6497 0.6321 0.1353; 0.5965 0.6260 0.3832; 0.6482 0.6306 0.6370; 0.6042 0.6393 0.8869; 0.5888 0.8860 0.1535; 0.6599 0.8848 0.4058; 0.5924 0.8877 0.6556; 0.6632 0.8980 0.9092; 0.9010 0.1064 0.1244; 0.8543 0.1183 0.3836; 0.8997 0.1188 0.6352; 0.8424 0.1364 0.8740; 0.8350 0.3552 0.1596; 0.9165 0.3589 0.4114; 0.8400 0.3624 0.6585; 0.9053 0.3706 0.9066; 0.9016 0.6158 0.1491; 0.8482 0.6131 0.4005; 0.9023 0.6197 0.6494; 0.8543 0.6289 0.8959; 0.8336 0.8503 0.1697; 0.9118 0.8635 0.4094; 0.8422 0.8647 0.6633; 0.9144 0.8796 0.9195"}}, "run_times": ["tighter r²SCAN+rVV10 relaxations of the phases in our DFT code, 15 runs (96 atoms): 107 to 547 s each on 8 vCPUs (Intel Xeon).", "one route's r²SCAN+rVV10 relaxations and elastic bands in our DFT code, with starts and steps from PET-MAD, 4 runs (96 atoms): 751 to 1,627 s each on 8 vCPUs (Intel Xeon).", "a search for paths with PET-MAD, and its r²SCAN+rVV10 saddles in our DFT code, 2 runs (96 atoms): 2,155 to 2,641 s each on 16 vCPUs (Intel Xeon).", "r²SCAN+rVV10 single points in our DFT code, with a search for lower electronic states and Bader charges (96 atoms): 3,167 s on 16 vCPUs (Intel Xeon).", "the phases, bands and saddle relaxed again in r²SCAN, in our DFT code, with steps from PET-MAD (96 atoms): 1,775 s on 8 vCPUs (AMD EPYC).", "tighter r²SCAN relaxations of the phases in our DFT code (96 atoms): 644 s on 8 vCPUs (Intel Xeon).", "r²SCAN single points in our DFT code, with a search for lower electronic states (96 atoms): 561 s on 16 vCPUs (Intel Xeon 6975P-C).", "the phases, bands and saddle relaxed again in PBEsol, in our DFT code, with steps from PET-MAD (96 atoms): 1,076 s on 8 vCPUs (AMD EPYC).", "tighter PBEsol relaxations of the phases in our DFT code (96 atoms): 278 s on 8 vCPUs (Intel Xeon).", "PBEsol single points in our DFT code, with a search for lower electronic states (96 atoms): 201 s on 16 vCPUs (Intel Xeon 6975P-C).", "the phases, bands and saddle relaxed again in LDA, in our DFT code, with steps from PET-MAD (96 atoms): 1,804 s on 8 vCPUs (AMD EPYC).", "tighter LDA relaxations of the phases in our DFT code (96 atoms): 150 s on 8 vCPUs (AMD EPYC).", "LDA single points in our DFT code, with a search for lower electronic states (96 atoms): 107 s on 16 vCPUs (Intel Xeon 6975P-C).", "HSE06 single points in our DFT code, with a search for lower electronic states, 2 runs (96 atoms): 80 to 81 s each on one H100.", "r²SCAN+rVV10 single points in our DFT code, with a search for lower electronic states and Berry phases (96 atoms): 3,690 s on 16 vCPUs (Intel Xeon).", "r²SCAN single points in our DFT code, with a search for lower electronic states and Berry phases (96 atoms): 948 s on 16 vCPUs (AMD EPYC 9R45).", "PBEsol single points in our DFT code, with a search for lower electronic states and Berry phases (96 atoms): 356 s on 16 vCPUs (Intel Xeon Platinum 8559C).", "LDA single points in our DFT code, with a search for lower electronic states and Berry phases (96 atoms): 333 s on 16 vCPUs (Intel Xeon 6975P-C).", "r²SCAN+rVV10 single points in our DFT code, with a search for lower electronic states, 3 runs (96 atoms): 90 to 1,088 s each on 16 vCPUs (AMD EPYC, Intel Xeon)."]}